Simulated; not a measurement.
{"formula": "Ca2MgIr4P3", "space_group": "P-4m2", "property": "plasma frequency and Fermi velocity", "method": {"name": "r²SCAN", "program": "The DFT code and BoltzTraP2 26.3.1", "known_error": "In our tests on 28 metals, its plasma frequencies missed the measured ones by 13% in the median and were mostly too high, most of all in the magnets Fe and FeSn, at 1.7 and 2.6 times the measured."}, "notes": ["BoltzTraP2 interpolated the bands from 315 irreducible k-points. The sums over the Fermi surface are at 300 K, without spin–orbit coupling. The plasma frequency is Drude's, unscreened. All electrons are taken to have one mean free path λ, which isn't calculated. Correlations that make electrons heavier are left out."], "values": {"plasma_frequency_eV": 3.29, "rms_fermi_velocity_1e5_m_per_s": 4.59, "resistivity_times_mean_free_path_1e-16_ohm_m2": 22.9, "lowest_plasma_frequency_eV": 3.22, "highest_plasma_frequency_eV": 3.44, "resistivity_times_mean_free_path_along_best_axis_1e-16_ohm_m2": 21.4, "resistivity_times_mean_free_path_along_worst_axis_1e-16_ohm_m2": 23.8}, "structure": {"cell": {"a": 4.022, "c": 10.208}, "sites": [["Ca", "2g", 0, 0.5, 0.2526], ["Mg", "1a", 0, 0, 0], ["Ir", "1c", 0.5, 0.5, 0.5], ["Ir", "1d", 0, 0, 0.5], ["Ir", "2g", 0, 0.5, 0.8499], ["P", "1b", 0.5, 0.5, 0], ["P", "2g", 0, 0.5, 0.6306]], "relaxed_in": "r²SCAN", "starting_structure": "a calculated one from the Alexandria database"}, "ground_state": {"method": "r²SCAN", "program": "dft", "energy_above_hull_meV_per_atom": 81, "magnetic_order": "none"}, "notes_on_the_results": {"notes": ["The plasma frequency is 3.22 eV in the ab plane and 3.44 along c, with a root mean square of 3.29. On their own k-mesh, these sums have 0.33 states per eV and atom at the Fermi level.", "The resistivity times λ is 23.8 × 10⁻¹⁶ Ω m² in the ab plane and 21.4 along c, with a harmonic mean of 22.9."]}, "run_times": {"this_property": ["r²SCAN single point with band energies (10 atoms, 256 k-points, bands at 56 k-points): 20 s on 4 vCPUs (AMD EPYC).", "r²SCAN single point with band energies, 4 runs (10 atoms, 256 k-points): from 12 s (bands at 135 k-points) to 22 s (bands at 320 k-points) on 16 vCPUs (AMD EPYC), summing to 68 s.", "BoltzTraP2, band interpolation and Boltzmann transport, 3 runs (10 atoms, 6 bands): from 3 s (56 irreducible k-points) to 3 s (315 irreducible k-points) on 4 vCPUs (Intel Xeon), summing to 9 s.", "Together these used 20 vCPU-minutes."]}}